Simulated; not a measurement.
{"what": "The passage of one Ni atom through graphene with a six-atom hole (one ring).", "series": ["Metals through graphene with a six-atom hole (one ring) (the metal changes)", "Ni through openings in graphene (the opening changes)", "Ni through sheets with a six-atom hole (one ring) (the sheet changes)"], "method": "Plane-wave PAW DFT in our DFT code, with a smooth cutoff about 480 eV, Gaussian smearing of 0.05 eV, a dipole correction and a search for lower electronic states at each minimum and top. Structures, and every value that names no other method, are from r²SCAN+rVV10 on a shifted 2×2 k-mesh, at its own lattice constant. The values of HSE06+rVV10, rev-vdW-DF2, RPBE are single points at those structures, and not their own minima or saddles. HSE06's rVV10 has our DFT code's own fitted damping. RPBE has no dispersion. Each value under energies includes the change that r²SCAN+rVV10 gave on a shifted 4×4 k-mesh. The periodic cell is neutral, with one guest, and the sheet free-standing, with no substrate, metal film or field. Energies are static, with no zero-point or thermal terms, and with collinear spin and no spin–orbit coupling.", "search": "The learned potential PET-MAD-S 1.6 proposed the structures: it dropped the atom on up to ten spots of each face (or of one, where they're alike) and put it at 16 random places in the sheet, all within 3.4 Å of the defect's middle. The minima and tops given here were then relaxed in r²SCAN+rVV10, with every atom free and the cell fixed, the tops by a climbing elastic band. The atom was also dropped into the widest channel in r²SCAN+rVV10 itself. The path is the lowest over all those hops, which may be joined through copies by symmetry. Hops that looked far lower than the highest weren't climbed. No path was tried on which the atom stays behind in place of one of the sheet's, so a lower route may exist. The landings and the path were chosen on the coarser k-mesh. In choosing the deepest minimum, one more within 0.15 eV of the lowest was also compared on the finer one.", "lab_check": "The barriers are unchecked, as we found no measured one for a metal's passage through a known opening. Against related measurements, mostly on supported sheets or bulk crystals, r²SCAN+rVV10 missed two of our marks. Taking a top under the free atom's energy plus 0.3 eV as passable, it gave 4 of 5 reported outcomes (3 of them inferred with DFT's help), but not the only one that was blocked, Au at bilayer silica. For K on graphene it gave a binding 46% (0.46 eV) stronger, and a height just over 7% lower, than those on graphite, against marks of 25% and 7%. It met our marks on 6 bond lengths in graphene's holes (1.2% off on average; 4 are EXAFS fits of N-doped carbon powders) and on adatoms' sites and magnetism (5 of 6 right, but not Co's site).", "known_errors": "The search can miss a lower path or minimum. A second one, with other random starts and twice the effort, moved 5 of 58 random cases' barriers by over 0.1 eV: one down by 0.4 eV (53%), and four up by 8 to 14%. Another learned potential led DFT to a barrier over 0.1 eV lower in 2 of 27 (by 4 to 5%), and to such a deeper minimum in 1 of 28 (by 7% of its binding). Cells about twice as large moved 10 barriers by 0.05 eV on average (1.5% of their mean, but 45% of the smallest), and their binding energies by up to 7%, though the cases that depend most on the k-mesh weren't among them. In 4 cases VASP, on the same structures, differed by up to 0.02 eV in the barrier (at most 8%) and up to 0.13 eV in the binding energy (29% of that one).", "definitions": "A minimum counts if the guest has pulled none of the sheet's atoms from its place and lies within 4.2 Å of the defect's axis, or else only where no other was found. A landing is the lowest such one that an atom dropped from that side relaxed into, which can lie within the sheet, or at which the proposed paths stopped at over 0.5 Å from the middle on that side, if the way from there has the same top. A barrier is the path's top over that landing, so it leaves out the energy to get away again afterwards. The binding energy is the free atom's and the empty sheet's, less that of the deepest minimum that counts, which needn't lie on the path. A height is over the sheet's middle plane, as that lies about the atom. The solid metal is fcc Ni.", "empty_sheet": {"cell": "C66", "unstrained_lattice_constant_A": 2.455, "faces_are_alike": true, "widest_straight_channel_radius_to_the_nuclei_A": 2.92, "buckling_A": 0.0, "cell_moment_muB": {"r²SCAN+rVV10": 0.0, "HSE06+rVV10": 0.0, "rev-vdW-DF2": 0.0, "RPBE": 0.0}, "work_function_of_the_upper_face_eV": 4.36, "about": "This is the lowest form that was found from starts near the plain cut. One whose atoms have hopped to other sites could be lower.", "largest_move_as_the_opening_relaxed_A": 0.09}, "free_atom_moment_muB": {"r²SCAN+rVV10": 2.0, "HSE06+rVV10": 2.0, "rev-vdW-DF2": 2.0, "RPBE": 2.0}, "outcome": "From above the atom relaxes as far as it does from below, so no barrier was found on the way in. What holds it back is the depth of its minimum. In r²SCAN+rVV10 the opening holds the atom 4.9 eV more tightly than the perfect sheet does, so getting away costs more than passing.", "energies": {"barrier_from_above_eV": {"r²SCAN+rVV10": 0.0}, "binding_energy_eV": {"r²SCAN+rVV10": 6.06, "HSE06+rVV10": 5.53, "rev-vdW-DF2": 6.88, "RPBE": 6.22}, "deepest_minimum_over_the_solid_metal_eV": {"r²SCAN+rVV10": -1.21}, "deepest_minimum_over_an_adatom_on_the_perfect_sheet_eV": {"r²SCAN+rVV10": -4.87, "HSE06+rVV10": -4.96, "rev-vdW-DF2": -5.37, "RPBE": -5.47}}, "agreement": {"binding_energy": "The 4 functionals span 1.35 eV (22% of r²SCAN+rVV10's value), and agree on the sign."}, "landing_from_above": {"height_A": 0.0, "nearest_neighbours_A": {"C": [1.78]}, "guest_hirshfeld_moment_muB": 0.04, "guest_bader_charge_e": 0.63, "largest_move_of_a_sheet_atom_A": 0.24, "cell_moment_muB": {"r²SCAN+rVV10": 1.0, "HSE06+rVV10": 1.0, "rev-vdW-DF2": 1.0, "RPBE": 1.0}, "work_function_of_the_upper_face_eV": 4.92}, "structures": {"about": "Cartesian positions in Å, from r²SCAN+rVV10, of the guest and of 24 of the sheet's atoms about its way.", "cell": [[14.728, 0.0, 0.0], [-7.364, 12.755, 0.0], [0.0, 0.0, 14.0]], "empty": ["C -1.22 3.55 0.00", "C 0.00 2.92 0.00", "C 2.46 -2.83 0.00", "C 3.69 -3.55 0.00", "C 2.53 -1.46 0.00", "C 2.53 1.46 0.00", "C 3.68 0.71 0.00", "C 1.22 3.55 0.00", "C 2.46 2.83 0.00", "C 3.68 -0.71 0.00", "C 4.92 -1.42 0.00", "C -3.69 -3.55 0.00", "C -4.92 -1.42 0.00", "C -3.68 0.71 0.00", "C -1.23 -4.97 0.00", "C -2.46 -2.83 0.00", "C -1.22 -3.55 0.00", "C -3.68 -0.71 0.00", "C -2.53 -1.46 0.00", "C -2.53 1.46 0.00", "C -2.46 2.83 0.00", "C 1.23 -4.97 0.00", "C 0.00 -2.92 0.00", "C 1.22 -3.55 0.00"], "landing_from_above": ["Ni -0.05 -1.10 0.01", "C -1.22 3.57 -0.01", "C 0.00 2.94 -0.01", "C 2.42 -2.82 0.01", "C 3.66 -3.53 0.01", "C 2.30 -1.42 0.01", "C 2.51 1.48 0.00", "C 3.64 0.70 0.01", "C 1.22 3.56 -0.01", "C 2.45 2.84 -0.01", "C 3.57 -0.74 0.01", "C 4.85 -1.42 0.01", "C -3.66 -3.54 0.00", "C -4.85 -1.42 0.01", "C -3.63 0.70 0.00", "C -1.22 -4.99 0.00", "C -2.42 -2.83 0.01", "C -1.22 -3.58 0.00", "C -3.56 -0.74 0.01", "C -2.29 -1.42 0.01", "C -2.50 1.48 0.00", "C -2.45 2.85 -0.01", "C 1.22 -4.98 0.00", "C -0.01 -2.88 0.01", "C 1.21 -3.57 0.01"]}, "run_times": ["relaxation with r²SCAN+rVV10 in our DFT code (2 atoms): 4 s on 8 vCPUs (AMD EPYC).", "starting structures, relaxed by the learned potential PET-MAD-S 1.6 (66 atoms): 50 s on 4 vCPUs (AMD EPYC).", "r²SCAN+rVV10 relaxations in our DFT code, with searches for lower electronic states, 22 runs (66 to 67 atoms): 136 to 522 s each on 16 vCPUs (AMD EPYC).", "a search for resting places and paths, by the learned potential PET-MAD-S 1.6 (67 atoms): 152 s on 8 vCPUs (AMD EPYC).", "single points in our DFT code, with searches for lower electronic states, by r²SCAN+rVV10, rev-vdW-DF2, RPBE, 4 runs (1 to 67 atoms): 107 to 853 s each on 16 vCPUs (AMD EPYC).", "HSE06+rVV10 single point in our DFT code, started from r²SCAN+rVV10's, with searches for lower electronic states, 3 runs (1 to 67 atoms): 25 to 108 s each on one H200.", "r²SCAN+rVV10 relaxation of the solid metal in our DFT code (1 atoms): 8 s on 8 vCPUs (AMD EPYC)."]}